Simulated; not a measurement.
{"formula": "BaZnPF", "space_group": "P4/nmm", "property": "point defect", "of": {"defect": "Ni on Zn's site"}, "method": {"name": "r²SCAN supercell at one k-point, searched from several starting structures in PBEsol, relaxed in VASP, given its energies by single points in our DFT code, corrected for its size, and set against HSE06's band edges", "program": "VASP 6.6.1 for the supercells' structures, with our DFT code for their energies, our DFT code for the band edges and the permittivity, and pydefect 0.10.1 for the correction", "known_error": "Twenty-nine levels of Ti to Cu, nearly all in tetrahedral semiconductors, were 0.2 eV from measured ones on average, but both in gaps of over 3.5 eV were 0.8 too high; formation energies were 0.5 eV off for Schottky and Frenkel pairs, nearly all in halides, and a like calculation of neutral oxygen vacancies was 0.8 eV off. All those tests but the oxygen vacancies' had VASP's energies for the supercells, and not our DFT code's. The cells weren't relaxed again in our DFT code, which would usually change the energies only slightly. A capture's relaxation and emission peak are more sensitive to that."}, "notes": ["Charges from +2 to −2 were calculated, in a supercell of 64 atoms whose images lie 11.7 Å apart. There, at one mean-value k-point, away from Γ, VASP relaxed 27 defect structures with PBEsol, and then, with r²SCAN, the best at each charge that the defect held. A relaxation stops, often at its first step in the second functional, once it is predicted to gain under 4 meV more in the first or 8 meV in the second, and that gain is counted. One that runs out of steps may have up to 50 meV left. The size correction (after Kumagai and Oba) uses a static permittivity of 12.8 to 17.4 by axis.", "F₂ is taken as no richer than at 1000 K and 1 bar, and all else is at 0 K."], "caution": "Some of these results are doubtful; see the notes after them.", "structure": {"origin_choice": 2, "cell": {"a": 4.141, "c": 9.497}, "sites": [["Ba", "2c", 0.25, 0.25, 0.3312], ["Zn", "2a", 0.75, 0.25, 0], ["P", "2c", 0.25, 0.25, 0.8531], ["F", "2b", 0.75, 0.25, 0.5]], "relaxed_in": "r²SCAN", "starting_structure": "a measured one from the Crystallography Open Database"}, "values": {"host_band_gap_eV": 1.23, "stable_charges": [1, 0, -1], "transition_levels": [{"charges": "+1/0", "above_valence_band_eV": 0.38, "below_conduction_band_eV": 0.85}, {"charges": "0/-1", "above_valence_band_eV": 1.01, "below_conduction_band_eV": 0.22}], "formation_energy_with_fermi_level_at_valence_band_top_eV": {"+2": 0.76, "+1": 0.56, "0": 0.93, "-1": 1.94, "-2": 3.37}, "formation_energy_with_fermi_level_in_mid_gap_eV": 0.93, "growth_for_these_energies": {"favours_the_defect": "most", "chemical_potentials_from_elements_at_0_K_eV": {"Ni": -0.56, "Zn": -0.51}, "in_equilibrium_with": ["solid BaF₂ from the Materials Project", "solid BaNi₂P₂ from the Materials Project"]}, "unpaired_electrons": {"+1": 3, "0": 2, "-1": 1}, "capture_of_a_carrier": {"charge_before": 1, "captures": "electron", "zero_phonon_line_eV": 0.85, "relaxation_energy_eV": 0.28, "mean_phonon_energy_meV": 27, "huang_rhys_factor": 10.4, "classical_barrier_to_nonradiative_capture_eV": 0.29, "emission_peak_if_radiative_eV": 0.57, "emission_width_at_300_K_eV": 0.3}}, "ground_state": {"method": "r²SCAN", "program": "our DFT code", "energy_above_hull_meV_per_atom": 0, "magnetic_order": "none"}, "notes_on_the_results": {"notes": ["Aligned by the mean electrostatic potential, HSE06's valence-band top lies 0.29 eV below r²SCAN's, and its conduction-band bottom 0.20 eV above r²SCAN's, whose gap is 0.74 eV with the supercell's settings. Unless it is said below, a deep level stays put while those edges move, so its depth changes by that edge's shift.", "The formation energies and levels are from single points in our DFT code with r²SCAN, at the same k-point, on the structures that VASP relaxed: the perfect cell's and the defect's at charges of +2, +1, 0, −1 and −2. The elements' energies are our DFT code's too, as the chemical potentials are. The structures, the spins, the orbitals that decide which states count and the relaxation that follows a capture are VASP's. So are r²SCAN's own gap and band edges above.", "At a charge of 0, with two unpaired electrons and 71% of the atoms' spin on one Ni, it has 4 P at 2.40 to 2.47 Å and 4 Zn at 2.91 Å, where Zn had 4 P at 2.50 Å and 4 Zn at 2.93 Å. At a charge of −1, with one unpaired electron and 82% of the atoms' spin on one Ni, it has 4 P at 2.46 to 2.51 Å and 4 Zn at 2.82 Å, where Zn had 4 P at 2.50 Å and 4 Zn at 2.93 Å. At a charge of +1, with three unpaired electrons and 56% of the atoms' spin on one Ni, it has 4 P at 2.37 Å and 4 Zn at 2.95 Å, where Zn had 4 P at 2.50 Å and 4 Zn at 2.93 Å.", "At a charge of −2 it or the atoms near it can rearrange, but the best such structure that was found misses being stable by 0.20 eV where it comes nearest: it has 3 P at 2.37 Å and 2 Zn at 2.52 Å, where Zn had 4 P at 2.50 Å and 4 Zn at 2.93 Å (of which 2 Zn are now 3.15 Å away and 1 P is now 3.21 Å away), and lies 0.6 Å off the site.", "At a charge of +1 the defect can capture an electron from the conduction-band bottom, which frees 0.85 eV. The atoms then move, by 1.7 amu^½ Å in mass-weighted distance, and give 0.28 eV to phonons, so the emission peaks at 0.57 eV. Of that relaxation, 0.15 eV is the correction for the cell's size, mostly for the ions' polarisation beyond it. The motion and its forces are only those within the cell. By the forces that set off that motion, the phonons' mean energy is 27 meV, and so the Huang–Rhys factor is 10. That makes the band 0.20 eV wide at half its height in the cold, and 0.30 eV at 300 K. The two states' parabolas cross 0.29 eV up, which is the classical barrier to capture without light. Any error in HSE06's gap passes into these energies. Stiff modes rule the phonons' mean energy, so the Huang–Rhys factor is a lower bound. This isn't the light of a transition within Ni's own d or f shells, which wasn't calculated. In our tests in GaN, this method's emission peaks were 0.15 to 0.9 eV too low.", "At a charge of +2 at least one starting structure didn't settle, or rearranged the whole cell, and is left out. Where Ni has a partly filled d or f shell, its levels are less sure, since r²SCAN misplaces such a shell.", "At a charge of +2, where it isn't stable, the last carriers may be the band's own, which only so small a cell holds near the defect. An electron that might trap itself beside it wasn't sought. Only the nearest neighbours are listed, so longer bonds may be left out.", "The remaining notes are on the crystal's structure and ground state.", "At its size, the gap in r²SCAN is typically 20 to 40% too narrow, by our tests, and can be under half the real one."]}, "run_times": {"this_property": ["Our DFT code, r²SCAN single point (8 atoms, 64 k-points): 8 s on 4 vCPUs (AMD EPYC).", "Our DFT code, HSE06 single point (8 atoms, 147 k-points): 25 s on 16 vCPUs (Intel Xeon).", "Our DFT code, r²SCAN single point with band energies (8 atoms, 147 k-points, bands at 4 k-points): 6 s on 4 vCPUs (Intel Xeon).", "Our DFT code, r²SCAN DFPT Γ-point phonons, permittivity and Born charges with their ground state (8 atoms, 256 k-points, further k-points of its own for the field's response): 48 s on 16 vCPUs (AMD EPYC).", "pydefect, finite-size charge corrections, 27 runs: 1 to 3 s each on 4 vCPUs, summing to 62 s.", "Our DFT code, r²SCAN single point, 6 runs (64 atoms, 1 k-point): from 47 s to 2.8 min (spin-polarised, charged cell) on 4 vCPUs (Intel Xeon), summing to 9.5 min.", "Its runs, timed or not, include those on the perfect crystal, and any on an element, but not those behind its hull of competing phases."]}}